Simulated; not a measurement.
{"formula": "K2Na2AcO4", "space_group": "C2/m", "property": "magnetic ground state among collinear orders", "method": {"name": "r²SCAN", "program": "dft", "known_error": "On oxides and halides that come out as metals without a U in our tests, it told rightly whether a magnet has a net moment or is an antiferromagnet in 25 of 44, and gave moments to 32 of 38 that have no magnetic order."}, "notes": ["The moments are spins alone, and a site's is that within a sphere whose radius is about 0.4 of its atom's shortest bond.", "A label such as O1 counts that element's sites, in the structure's order.", "The values with spin–orbit coupling rest on a further run, with no atom moved and the spins started along c. All the others leave it out.", "r²SCAN can give a metal moments that are too large, or that the real one lacks, and can choose the wrong order."], "caution": "Some of these results are doubtful; see the notes after them.", "structure": {"cell": {"a": 12.708, "b": 3.824, "c": 9.021, "beta": 126.58}, "sites": [["K", "4i", 0.1821, 0, 0.7942], ["Na", "4i", 0.3564, 0, 0.6179], ["Ac", "2a", 0, 0, 0], ["O", "4i", 0.2064, 0, 0.3023], ["O", "4i", 0.4335, 0, 0.112]], "relaxed_in": "r²SCAN", "starting_structure": "a calculated one from the Alexandria database"}, "values": {"magnetic_order": "ferromagnetic", "kind_of_order_is_decided_in_this_method": false, "net_moment_μB_per_formula_unit": 1.0, "magnetisation_T": 0.066, "site_moments_μB": {"Ac": 0.06, "O1": 0.34, "O2": 0.12}, "spin_polarisation_at_fermi_level_percent": -99, "whole_band_gap_of_the_insulating_spin_eV": 2.55, "with_spin_orbit": {"sizes_of_spin_moments_μB": {"O": {"from": 0.03, "to": 0.32}}, "net_spin_moment_μB_per_formula_unit": 0.67}, "without_it_on_the_same_k_points": {"sizes_of_spin_moments_μB": {"O": {"from": 0.12, "to": 0.34}}, "net_spin_moment_μB_per_formula_unit": 1.0}, "list_of_orders": [{"order": "parallel spins", "energy_meV_per_magnetic_atom": 0}, {"order": "spins opposed in none of the O1–O1 pairs at 3.59 Å, all at 6.06 Å and all at 6.47 Å", "energy_meV_per_magnetic_atom": 0.4}, {"order": "spins opposed in all of the O1–O1 pairs at 3.59 Å, all at 6.06 Å and none at 6.47 Å", "energy_meV_per_magnetic_atom": 4.7}, {"order": "spins opposed in all of the O1–O1 pairs at 3.59 Å, none at 6.06 Å and all at 6.47 Å", "energy_meV_per_magnetic_atom": 4.8}]}, "ground_state": {"method": "r²SCAN", "program": "dft", "energy_above_hull_meV_per_atom": 71}, "notes_on_the_results": {"notes": ["By their coarse meshes of k-points, the list's energies can be several meV off.", "The polarisation is averaged over about 0.1 eV, and is negative since it favours the minority spin.", "The magnetic order is undecided, since the lowest states are too close to rank with confidence. One of them has opposed spins and no net moment, and the values are for another.", "This is the lowest state found from 14 collinear starts. The list's distances and energies, per magnetic atom, are from rougher runs with fewer k-points, on the structure relaxed from parallel spins. With the full k-points, and relaxed only where that promised a gain, the best other state lies 0.4 meV per magnetic atom higher. The list leaves out further states, from +5.2 up. The atoms that count as magnetic here are half of the O.", "It is a half-metal, with its gap in the majority spin. The crystal's carriers and moments are those of holes in its anions' p bands. A functional without exact exchange spreads such holes too far, and so can a hybrid on the same symmetric structure. A real crystal would probably trap them, on single anions or in bonds between two, and not be a magnetic metal."]}}